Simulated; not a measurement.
{"formula": "SrSe", "space_group": "Fm-3m", "property": "the electronic and static permittivities, Born charges and optical vibrations at Γ", "method": {"name": "the dielectric response, starting from the crystal as relaxed in r²SCAN+D4", "program": "our DFT code", "run_in": "r²SCAN+D4", "as_run": ["Our DFT code calculated the response to a field by perturbation theory in r²SCAN, and the vibrations at Γ from displacements in r²SCAN+D4, for the relaxed crystal."], "by_quantity": ["birefringence: r²SCAN, of the electrons alone, at long wavelengths; in size", "electronic permittivity: r²SCAN", "refractive index: r²SCAN, of the electrons alone, at long wavelengths"], "in_general": "Perturbation theory gives the electronic permittivity and, except in most magnets, the Born charges. Where it can't take the ground state's functional, another stands in. Harmonic vibrations give the ions' part. Against measurements, r²SCAN's electronic permittivity was typically 5% off (HSE06's 2%), at worst 31% high or 66% low, and the top frequency 3%. Across 120 crystals, r²SCAN's static permittivity was typically 4% off below 20, and 21% above. Our DFT code gives the electrons' response and force constants. A repeat uses VASP. Our own scripts take slopes where runs give only forces or Berry phases, impose symmetry and sum rules, find the modes, and apply Gonze and Lee's formulas."}, "notes": ["Our DFT code calculated the response to a field by perturbation theory in r²SCAN, and the vibrations at Γ from displacements in r²SCAN+D4, for the relaxed crystal."], "values": {"electronic_permittivity": "4.7 (in r²SCAN)", "static_permittivity": 10.3, "refractive_index": "2.169 (in r²SCAN)", "birefringence": "0 (in r²SCAN)", "lowest_optical_vibration_at_Γ_in_cm⁻¹": 138, "highest_vibration_at_Γ_without_the_longitudinal_shift_in_cm⁻¹": 138, "highest_vibration_at_Γ_with_the_longitudinal_shift_in_cm⁻¹": 204}, "structure": {"cell": {"a": 6.256}, "sites": [["Sr", "4a", 0, 0, 0], ["Se", "4b", 0.5, 0.5, 0.5]], "relaxed_in": "r²SCAN+D4", "starting_structure": "a measured one from the Crystallography Open Database"}, "notes_on_the_results": {"notes": ["Electronic permittivity ε∞, with the ions held: 4.70. Well below the gap and above the vibrations, the mean gives a refractive index of 2.169.", "Born charges in e, as means over directions: Sr +2.35, Se −2.35.", "Static permittivity, with the ions free and the cell held: 10.3. The ions' part comes from the vibration at 138 cm⁻¹, whose kinetic energy is 53% Se and 47% Sr.", "Optical vibrations at Γ, without the longitudinal shift, in cm⁻¹: 138* (×3). Those marked * are infrared-active. With the field that a long polar wave brings, the highest frequency in any direction is 204 cm⁻¹."]}, "run_times": {"this_calculation": ["Our DFT code, r²SCAN+D4 finite-difference Γ-point phonons with their ground state (2 atoms, 5×5×5 k-mesh): 10 s on 4 vCPUs (Intel Xeon).", "Our DFT code, r²SCAN DFPT permittivity and Born charges with their ground state (2 atoms, 5×5×5 k-mesh, 6×6×6 k-mesh for the field's response in a reduced basis): 17 s on 4 vCPUs (Intel Xeon).", "Together these used 1.8 vCPU-minutes."]}}